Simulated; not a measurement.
{"formula": "HfFe4Cu", "space_group": "F-43m", "property": "orbital make-up of the electronic states", "method": {"name": "r²SCAN, with Löwdin's projections of the states", "program": "our DFT code", "known_error": "In our tests on 61 crystals, our DFT code and VASP agreed within 0.05 eV on a centre and 1 point on a share nine times in ten, but another choice of orbitals often changes a share by 10 to 60% of itself, and typically moves a centre by 0.1 eV, or by 0.3 for an early metal's d and 0.7 for a metal's p."}, "notes": ["Our DFT code projects the states on free atoms' orbitals, made orthogonal by Löwdin's method, and our own script averages over energy, so counts and shares are approximate.", "A shell's centre is the mean energy of the middle 80% of its filled states, over all its element's atoms, and its marks are the means around their 10% and 90% points. Its count includes its share of the bonds, so a formally empty shell has one too.", "Energies are from the Fermi level, and states are counted down to −12 eV, or −17 for Hf 5d. A shell may have gaps between its marks, so its centre is a mean and needn't be a level. Weight in a distant band can pull a mark far out, and the centre too.", "Densities of states are of both spins, and are converged to about 5%, except beside narrow peaks and in dips. Those at the Fermi level are averaged over about 0.1 eV, so beside a steep edge they take in its tail.", "The rest of the states lies in shells that aren't named, such as most elements' outer s, or in no orbital, as between the atoms. Most metals' empty p shells aren't projected on, so their neighbours' counts and shares take in part of that weight.", "These states are calculated without spin–orbit coupling, which would split Hf 5d.", "The remaining notes are on the crystal's structure and ground state.", "r²SCAN puts the magnetic metals Cr, Fe and Co too low in energy beside many of their compounds, so one that has been made can seem unstable, most of all where that element is among its competing phases.", "r²SCAN can give a metal moments that are too large, or that the real one lacks, and can choose the wrong order."], "values": {"filled_shells": {"Hf 5d": {"electrons_per_atom": 3.3, "centre_eV": -2.53, "lower_mark_eV": -4.9, "upper_mark_eV": -0.6}, "Fe 3d": {"electrons_per_atom": 6.8, "centre_eV": -2.54, "lower_mark_eV": -4.5, "upper_mark_eV": -0.9}, "Cu 3d": {"electrons_per_atom": 9.7, "centre_eV": -3.07, "lower_mark_eV": -4.1, "upper_mark_eV": -2.0}}, "states_at_the_fermi_level_per_eV_per_atom": 0.38, "mean_states_per_eV_per_atom_in_ranges_from_the_fermi_level": {"−1.5 to 0 eV": 0.97, "−0.3 to 0 eV": 0.37, "0 to 0.3 eV": 1.04, "0 to 1.5 eV": 0.7}, "shares_at_the_fermi_level_percent": {"Fe 3d": 59, "Hf 5d": 15, "Cu 3d": 4, "the rest": 23}, "states_at_the_fermi_level_per_eV_per_atom_of_its_element": {"Hf 5d": 0.34, "Fe 3d": 0.34, "Cu 3d": 0.084}}, "structure": {"cell": {"a": 6.851}, "sites": [["Hf", "4a", 0, 0, 0], ["Fe", "16e", 0.6257, 0.6257, 0.6257], ["Cu", "4c", 0.25, 0.25, 0.25]], "relaxed_in": "r²SCAN", "starting_structure": "a calculated one from the Alexandria database"}, "ground_state": {"method": "r²SCAN", "program": "our DFT code", "energy_above_hull_meV_per_atom": 133, "magnetic_order": "ferromagnetic"}, "notes_on_the_results": {"notes": ["Within 1.5 eV of the Fermi level the density of states, per eV and atom and averaged over about 0.1 eV, is highest (1.63) at the lower end of that range. Within 1.5 eV of the Fermi level it is lowest (0.31) at −0.10 eV."]}, "run_times": {"this_property": ["Our DFT code, r²SCAN single point with density of states (6 atoms, 9×9×9 k-mesh, 17×17×17 k-mesh for the density of states, spin-polarised): 2.2 min on 4 vCPUs (Intel Xeon)."]}}